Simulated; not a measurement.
{"formula": "Zr3Ru2Cu", "space_group": "P4/mmm", "property": "Mössbauer parameters", "of": {"nucleus": "99Ru"}, "method": {"name": "r²SCAN", "program": "dft", "known_error": "In our tests its isomer shifts missed 11 measured ones by 0.06 mm/s on average, of a range of 1.9."}, "notes": ["The parameters are for atoms at rest. Velocities are for the γ ray of 89.4 keV. The coupling is eQVzz, for the excited level's tabulated quadrupole moment Q of +231 mb (Stone, IAEA, INDC(NDS)-0833, 2021).", "The isomer shift is against Ru metal, from the density at the nucleus by a straight line that is fitted to the measured shifts of 11 sites. Four of those are complex ions, which we calculated in salts of our own choice. We haven't compared this nucleus's calculated couplings with measured ones."], "values": {"sites": {"Ru": {"isomer_shift_mm_per_s": 0.01, "quadrupole_coupling_mm_per_s": -0.01, "Vzz_1e21_V_per_m2": -0.141, "asymmetry": 0, "Vzz_axis": "along c"}}}, "structure": {"cell": {"a": 3.244, "c": 9.87}, "sites": [["Zr", "1a", 0, 0, 0], ["Zr", "2g", 0, 0, 0.3319], ["Ru", "2h", 0.5, 0.5, 0.1668], ["Cu", "1d", 0.5, 0.5, 0.5]], "relaxed_in": "r²SCAN", "starting_structure": "a calculated one from the Alexandria database"}, "ground_state": {"method": "r²SCAN", "program": "dft", "energy_above_hull_meV_per_atom": 26, "magnetic_order": "none"}, "notes_on_the_results": {"notes": ["By Löwdin's projections, Ru's d orbitals hold 7.42 electrons, and dxy + dx²−y² − (dxz + dyz)/2 − dz² is −0.03, with z along the axis of Vzz. These counts move charge from anions to cations, so they compare only between sites with like neighbours, and to about 0.03 electron. A positive imbalance makes Vzz more positive, but uneven p orbitals, which aren't counted, often outweigh it."]}, "run_times": {"this_property": ["r²SCAN single point with electric field gradients (6 atoms, 3,888 k-points): 12 s on 16 vCPUs (AMD EPYC).", "r²SCAN single point with electric field gradients (6 atoms, 1,800 k-points): 12 s on 4 vCPUs (AMD EPYC).", "r²SCAN single point (6 atoms, 864 k-points): 14 s on 4 vCPUs (AMD EPYC).", "Together these used 4.9 vCPU-minutes."]}}